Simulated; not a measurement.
{"formula": "C4H14N2O10Te2V2", "space_group": "P2_1/c", "property": "effective masses", "method": {"name": "r²SCAN+U+rVV10 without spin–orbit coupling or phonons, as the bare bands' conductivity masses, averaged over each edge's carriers at 300 K", "program": "The DFT code and BoltzTraP2 26.3.1"}, "notes": ["The layers lie in the bc plane.", "A carrier's mass is the harmonic mean over directions.", "The distance to the next band is the least at one k-point, among the states within 0.1 eV of the edge.", "Values are capped at 50 mₑ. A heavier mass is only rough, and the interpolation's noise can make it far too light.", "Coordinates of k are in the reciprocal axes of the conventional cell.", "The remaining notes are on the crystal's structure and ground state.", "Another structure of this formula may hold other molecules, as an isomer does, and then isn't a form of the same compound.", "In our tests on oxides, the gap in r²SCAN with a U missed measured ones by 0.5 eV on average, and was about as often too wide as too narrow."], "caution": "Some of these results are doubtful; see the notes after them.", "structure": {"cell": {"a": 12.424, "b": 5.151, "c": 11.207, "beta": 114.63}, "sites": [["N", "4e", 0.181, 0.2418, 0.4823], ["H", "4e", 0.0032, 0.1358, 0.3726], ["H", "4e", 0.063, 0.1389, 0.7966], ["H", "4e", 0.063, 0.703, 0.4522], ["H", "4e", 0.0794, 0.0771, 0.1421], ["H", "4e", 0.182, 0.1407, 0.5629], ["H", "4e", 0.2227, 0.1325, 0.4362], ["H", "4e", 0.2311, 0.0925, 1.019], ["V", "4e", 0.3108, 0.6656, 0.2799], ["C", "4e", 0.0068, 0.5306, 0.437], ["C", "4e", 0.0579, 0.1912, 0.8882], ["O", "4e", 0.1878, 0.5017, 0.2098], ["O", "4e", 0.2925, 0.5689, 0.8523], ["O", "4e", 0.3134, 0.6828, 0.624], ["O", "4e", 0.3815, 0.022, 0.9486], ["O", "4e", 0.462, 0.532, 0.2812], ["Te", "4e", 0.4516, 0.7214, 0.5917]], "relaxed_in": "r²SCAN+U+rVV10 (U = 1 eV on V)", "starting_structure": "a measured one from the Crystallography Open Database"}, "values": {"electron_mass_mₑ": 14, "electron_masses_by_direction_mₑ": {"along c": 6.7, "along b": 16, "normal to the bc plane": "over 50"}, "electron_mass_within_layers_mₑ": 9.4, "electron_density_of_states_mass_mₑ": 15, "effective_density_of_conduction_states_at_300_K_per_cm3": 1.5e+21, "conduction_bottom_at": "zone-boundary point k = (0.5, 0.5, 0)", "distance_to_the_next_conduction_band_eV": 0.0, "hole_mass_mₑ": 4.5, "hole_masses_by_direction_mₑ": {"along c": 2.6, "along b": 3.6, "normal to the bc plane": "over 50"}, "hole_mass_within_layers_mₑ": 3.0, "hole_density_of_states_mass_mₑ": 4.7, "effective_density_of_valence_states_at_300_K_per_cm3": 2.6e+20, "valence_top_at": "zone-boundary point k = (0.5, 0, 0)", "distance_to_the_next_valence_band_eV": 0.02}, "ground_state": {"method": "r²SCAN+U+rVV10", "program": "dft", "energy_above_hull_meV_per_atom": 175, "magnetic_order": "none"}, "notes_on_the_results": {"notes": ["Electrons, whose edge lies at the zone-boundary point k = (0.5, 0.5, 0): 6.67 mₑ along c, 15.8 along b and over 1500 normal to the bc plane, with a harmonic mean of 14.0. Within the layers the mass runs from 6.67 mₑ along c to 15.8 along b, with a harmonic mean of 9.37. Their density-of-states mass, with all bands and valleys, is 15.5 mₑ. Two bands meet at the edge, to within 5 meV.", "Holes, whose edge lies at the zone-boundary point k = (0.5, 0, 0): 2.61 mₑ along c, 3.61 along b and 330 normal to the bc plane, with a harmonic mean of 4.52. Within the layers the mass runs from 2.61 mₑ along c to 3.61 along b, with a harmonic mean of 3.03. Their density-of-states mass, with all bands and valleys, is 4.71 mₑ. At the edge's own wavevector, the next band lies 0.12 eV lower. Among the states within 0.1 eV of the edge, that vertical distance falls to about 0.02 eV.", "HSE06 puts the conduction bottom at zone-boundary point k = (0, 0.5, 0), so the electrons' masses may differ from these.", "The remaining notes are on the crystal's structure and ground state.", "Another structure of this formula, a measured one (COD 4315628) in space group P-1, lies 5 meV per atom below the crystal."], "on_the_method": {"known_error": "We have no test on bands as narrow as its electrons' and holes', whose masses depend strongly on the functional and the U, and whose real carriers often hop as small polarons."}}, "run_times": {"this_property": ["r²SCAN+U+rVV10 single point with band energies, 6 runs (68 atoms, 60 k-points): from 16 s (bands at 1 k-point) to 2.0 min (bands at 162 k-points) on 16 vCPUs, summing to 6.9 min.", "BoltzTraP2, band interpolation and Boltzmann transport (68 atoms, 13 bands, 346 irreducible k-points): 5 s on 4 vCPUs (AMD EPYC).", "Together these used 1.8 vCPU-hours."]}}